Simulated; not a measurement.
{"formula": "Sn3(PO4)F3", "space_group": "R3", "property": "band gap", "method": {"name": "HSE06, without phonons or spin–orbit coupling, but for the values that name the coupling", "program": "dft"}, "notes": ["HSE06's band edges were sought on its k-mesh, at points where the ground state's bands lie at or near their edges, and where its own levels pointed to a narrower gap. So a place that symmetry doesn't fix is usually taken from those bands, and is only rough.", "The change that spin–orbit coupling makes to the gap is from HSE06 made self-consistent with it.", "Coordinates of k are in the reciprocal axes of the conventional cell."], "structure": {"cell": {"a": 11.954, "c": 4.64}, "sites": [["Sn", "9b", 0.0961, 0.5487, 0], ["P", "3a", 0, 0, 0.8363], ["O", "3a", 0, 0, 0.5009], ["O", "9b", 0.0851, 0.9445, 0.9358], ["F", "9b", 0.1317, 0.3967, 0.0547]], "relaxed_in": "r²SCAN", "starting_structure": "a measured one from the Crystallography Open Database"}, "values": {"band_gap_eV": 4.88, "gap_type": "indirect", "valence_top_at": "near k = (0, 0, 0.1)", "conduction_bottom_at": "zone-boundary point k = (0.5, 0.5, 0)", "least_direct_gap_eV": 4.92, "least_direct_gap_at": "near k = (0.29, 0.71, 0.46)", "band_gap_with_spin_orbit_eV": 4.86, "gap_type_with_spin_orbit": "indirect, but nearly direct", "least_direct_gap_with_spin_orbit_eV": 4.87}, "measured": ["The measured optical gap is 4.31 eV, at room temperature, by diffuse reflectance, on a powder, taken here to be of the form with space group R3 (Hu et al., Inorganic Chemistry Frontiers, 2024).", "A measured optical gap includes the effect of vibrations, which usually narrow it, by as much as 1 eV in the widest gaps. The exciton's binding lowers it too, and only some calculations include that. It can lie above a calculated one where the gap is indirect or forbidden, or where it is read from a Tauc plot, which depends on the kind of transition that is assumed."], "ground_state": {"method": "r²SCAN", "program": "dft", "energy_above_hull_meV_per_atom": 0, "band_gap_eV": 4.28, "band_gap_with_spin_orbit_eV": 4.24, "magnetic_order": "none"}, "notes_on_the_results": {"on_the_method": {"known_error": "In our tests on crystals other than halides to which it gave 4 to 6 eV, HSE06 missed 14 measured band gaps by 0.4 eV on average, nearly always too narrow, and 28 edges of absorption by as much, either way."}}, "run_times": {"this_property": ["HSE06 single point with band energies, 2 runs (11 atoms): 44 s (28 k-points, bands at 3 k-points) and 63 s (32 k-points, bands at 5 k-points) on 16 vCPUs (AMD EPYC).", "HSE06+SOC single point with band energies (11 atoms, 28 k-points, bands at 3 k-points): 95 s on 16 vCPUs (AMD EPYC).", "Together these used 54 vCPU-minutes."]}}